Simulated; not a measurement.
{"fragment": "CN", "formula": "CN", "face": "ScSi(010)", "about": "Part of a network of reactions for the thermal atomic layer deposition of ScSi on itself. The slab was cut from the crystal at rev-vdW-DF2's lattice (a = 3.975, b = 9.870, c = 3.658 Å), and is 7.6 Å thick, with its lowest 50% of atoms held and Sc and Si outermost. In rev-vdW-DF2 it had the lowest surface energy of 26 endings of 9 low-index faces that aren't polar, each in its smallest cell, at chemical potentials midway between those of the film's equilibria with its two neighbouring solids. In rev-vdW-DF2's tests of this slab with Cl, CO and an adatom, a finer k-mesh than the energies' moved an energy of adsorption by up to 0.01 eV (0.6%), a wider cell (where the site was the same) by 0.007 eV (0.3%), and more held layers by 0.02 eV (1.1%), where the percentages are of those energies' mean size. Its low work function can bring the program's warning of density in the vacuum, but 7.5 Å more vacuum moved the energies of HN(CH₃)₂, CH₃ and Br by at most 0.001 eV (0.1% of their binding).", "method": "Plane-wave PAW DFT. rev-vdW-DF2 made the structures and vibrations, from starts that learned potentials proposed, and r²SCAN+rVV10, optB88-vdW and RPBE are single points on those structures. optB88-vdW is close kin to rev-vdW-DF2, so their agreement shows little, and RPBE has no dispersion, so it binds large fragments too weakly. A star marks what is adsorbed. Each fragment is alone in its cell on a clean face, where a film that grows is crowded and rough. Energies are electronic, with no zero-point energy unless they say so. The slab is Sc32Si32, with its lowest 32 atoms held, in a cell of 1.16 nm² by 22.5 Å, with a dipole correction. Its k-mesh is 2×2 shifted for structures and 3×3 for energies, which are extrapolated from a Gaussian smearing of 0.2 eV. Each energy had a search for lower electronic states. rev-vdW-DF2's also tested for a magnet, and the other methods have spin only where it found one. Free molecules and solids were relaxed in rev-vdW-DF2 too, in cells and meshes of their own, and each method has one cutoff for them and the slab. Atoms count as bonded within 1.22 times the sum of their covalent radii plus 0.1 Å, and hollows of different stacking aren't told apart. Wavenumbers are with the slab held still, so by the reduced mass the stretch of a bond to one of its atoms is too low, by up to about half where that atom is much the lighter.", "search": "The learned potential PET-MAD relaxed 40 starts, which were made by docking it at random sites. It then tried 16 changes to the lowest. Another learned potential relaxed 48 more starts. DFT relaxed 2 of the proposed structures.", "known_errors": ["Against 9 binding energies of H, O and small molecules on Ru, Rh and Ir, derived from measurements, the mean absolute error was 0.33 eV (29% of the mean size) in rev-vdW-DF2, 0.49 (43%) in r²SCAN+rVV10, 0.33 (29%) in optB88-vdW and 0.29 (25%) in RPBE. In rev-vdW-DF2, all of them were too strong. RPBE's error is mostly that of NH₃ and two alkanes, which it binds too weakly or not at all. In rev-vdW-DF2, 7 differences between them of over 0.2 eV (0.61 on average) were 25% off, and 100% had the right sign. So rev-vdW-DF2 missed our pass mark (0.2 eV and 25%, with differences under 50% off and 85% right in sign). Trends between faces are barely tested. No measured case had a halogen, a precursor or a large ligand, or was on Mo or a compound.", "A random 75 early fragments were searched again, about three times as hard and from another seed. In rev-vdW-DF2 that found a state over 0.1 eV lower (3% of a mean formation energy) in 6 of them, by at most 0.8 eV. The larger ones among them had had about 50 to 65 starts on PET-MAD, where later ones have 112."], "formation_energy_eV": {"reaction": "CH4(g) + NH3(g) → CN* + 3.5 H2(g)", "rev-vdW-DF2": 1.22, "r²SCAN+rVV10": 1.44, "optB88-vdW": 1.0, "RPBE": 1.57, "range": "0.57 eV, 44% of their mean size (0.44 eV without RPBE)", "signs": "agree"}, "in_rev-vdW-DF2": {"bonded": "C to 2 Sc; N to 1 Sc", "bonds_to_the_slab_Å": {"C1–Sc(s)": [2.36, 2.6], "N2–Sc(s)": [2.25]}, "own_bonds_Å": {"C1–N2": 1.18}, "bader_charge_e": -0.88, "bader_charges_e": {"C1": 0.54, "N2": -1.42}, "work_function_eV": {"clean": 2.93, "with_it": 3.5}, "d_band_centre_of_the_bonded_atoms_when_clean_eV": 1.38, "largest_move_of_a_slab_atom_Å": 0.19, "wavenumbers_cm-1": "110 211 244 262 329 1993", "poses_and_their_eV_above_it_on_the_structures_mesh": [["C to 2 Sc; N to 1 Sc", 0.0], ["C to 2 Sc; N to 1 Sc", 0.1]], "structure_Å": "C1 0.00 0.00 1.89; N2 0.76 0.83 2.27; Sc(s) 1.33 1.44 0.18; Sc(s) -1.06 -1.16 0.13"}, "run_times": ["a search for a fragment's poses with the learned potential PET-MAD (66 atoms): 68 s on 16 vCPUs (AMD EPYC).", "relaxations with a learned potential, and not DFT (66 atoms): 5 s on one shared H100.", "rev-vdW-DF2 relaxation of a slab, 3 runs (64 to 66 atoms): 27 to 149 s each on 16 vCPUs (AMD EPYC, Intel Xeon).", "rev-vdW-DF2 single point on a slab, with a search for lower electronic states, 3 runs (64 to 66 atoms): 38 to 615 s each on 16 vCPUs (AMD EPYC, Intel Xeon).", "r²SCAN+rVV10 single point on a slab, with a search for lower electronic states, 2 runs (64 to 66 atoms): 90 to 267 s each on 16 vCPUs (AMD EPYC, Intel Xeon).", "optB88-vdW single point on a slab, with a search for lower electronic states, 2 runs (64 to 66 atoms): 47 to 52 s each on 16 vCPUs (AMD EPYC).", "RPBE single point on a slab, with a search for lower electronic states, 2 runs (64 to 66 atoms): 35 to 60 s each on 16 vCPUs (AMD EPYC, Intel Xeon).", "rev-vdW-DF2 force constants of an adsorbate by finite differences in the DFT code (66 atoms): 282 s on 16 vCPUs (Intel Xeon)."]}